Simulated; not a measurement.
{"formula": "In2GaAlS6", "space_group": "C2/c", "property": "dielectric response", "method": {"name": "r²SCAN perturbation theory, at 0 K", "program": "dft", "known_error": "In our tests against measurements, in r²SCAN, electronic permittivities of main-group and closed-shell compounds were typically 4% too high (65 crystals), and static ones under 20 were 4% off (85, mostly measured at room temperature)."}, "notes": ["The indices and the reflectance, at normal incidence, hold well below the gap and above the vibrations, and the polarisability is by Clausius and Mossotti's relation. A single permittivity is a mean over directions, and the single index and the reflectance follow from the mean electronic permittivity. The principal indices are listed lowest first, and the birefringence is their spread.", "Tensors have x along a and y in the plane of a and b, and a Born tensor is that of the atom at its site's listed position, with a row for each direction of the field. An element's sites are numbered in the structure's order.", "The listed frequencies are harmonic, at Γ and transverse, with each degenerate set given once. Stability away from Γ wasn't calculated.", "The remaining notes are on the crystal's structure and ground state.", "The gap in r²SCAN is typically 20 to 30% too narrow, by our tests."], "caution": "Some of these results are doubtful; see the notes after them.", "structure": {"cell": {"a": 11.557, "b": 15.7, "c": 5.907, "beta": 120.49}, "sites": [["In", "8f", 0.1293, 0.0845, 0.0802], ["Ga", "4e", 0, 0.3202, 0.25], ["Al", "4e", 0, 0.6745, 0.25], ["S", "8f", 0.1105, 0.4083, 0.6078], ["S", "8f", 0.1298, 0.0774, 0.6438], ["S", "8f", 0.131, 0.2515, 0.1239]], "relaxed_in": "r²SCAN", "starting_structure": "a calculated one from the Alexandria database"}, "values": {"static_permittivity": 11.2, "electronic_permittivity": 5.71, "ionic_permittivity": 5.46, "refractive_index": 2.39, "principal_refractive_indices": [2.362, 2.381, 2.424], "birefringence": 0.063, "reflectance_below_the_gap": 0.168, "electronic_polarisability_Å3_per_formula_unit": 33.7, "static_permittivity_tensor": [[10.4, 0, -1.1], [0, 9.71, 0], [-1.1, 0, 13.4]], "electronic_permittivity_tensor": [[5.58, 0, 0.02], [0, 5.67, 0], [0.02, 0, 5.87]], "born_charges_e": [{"site": "In", "mean": 3.43, "tensor": [[3.27, 0.13, 0.06], [0.63, 3.42, 0.63], [0.25, -0.14, 3.6]]}, {"site": "Ga", "mean": 2.62, "tensor": [[2.31, 0, 0.12], [0, 2.27, 0], [-0.82, 0, 3.28]]}, {"site": "Al", "mean": 2.47, "tensor": [[2.71, 0, -1.04], [0, 2.11, 0], [-0.26, 0, 2.58]]}, {"site": "S1", "mean": -2.01, "tensor": [[-2.34, -0.83, -0.41], [-0.74, -1.47, -0.56], [-0.35, -0.53, -2.23]]}, {"site": "S2", "mean": -2.14, "tensor": [[-1.92, 0.32, 0.5], [0.27, -1.82, -0.17], [0.38, -0.26, -2.67]]}, {"site": "S3", "mean": -1.82, "tensor": [[-1.51, 0.68, 0.31], [0.66, -2.33, 0.22], [0.26, 0.17, -1.62]]}], "infrared_active_frequencies_cm-1": [60, 80, 82, 92, 100, 106, 117, 125, 161, 179, 209, 210, 226, 242, 247, 258, 261, 278, 285, 300, 307, 324, 355, 369, 415, 432, 484], "permittivity_that_each_adds": [0.44, 0.05, 0.05, 0.07, 0.13, 0.23, 0.3, 0.01, 0.16, 1.61, 0.36, 0.03, 0.0, 0.0, 0.42, 0.17, 0.37, 0.11, 0.03, 0.0, 0.09, 0.02, 0.31, 0.01, 0.22, 0.19, 0.08], "other_optical_frequencies_cm-1": [46, 64, 67, 73, 78, 84, 106, 106, 122, 122, 138, 176, 194, 207, 216, 219, 229, 238, 257, 274, 293, 298, 307, 315, 316, 353, 379, 425, 434, 469], "highest_polar_longitudinal_frequency_cm-1": 500}, "ground_state": {"method": "r²SCAN", "program": "dft", "energy_above_hull_meV_per_atom": 56, "magnetic_order": "none"}, "notes_on_the_results": {"notes": ["The k-mesh may be coarse for the vibrations. It wasn't refined further, since a small error in their forces would change the static permittivity by under 4%.", "Of the 5.46 that the ions add to the mean permittivity, 1.61 comes from the vibration at 179 cm⁻¹ (kinetic energy 82% S and 15% In) and 0.44 from that at 60 cm⁻¹ (36% In, 35% S and 22% Ga). The polar vibrations' mean frequency, weighted by what each adds and taken over inverse squares, is 137 cm⁻¹.", "The lowest optical vibration's kinetic energy is 46% S, 28% Ga and 19% In, and the highest one's 63% Al and 32% S.", "The structure's symmetry forbids piezoelectricity."]}, "run_times": {"this_property": ["r²SCAN DFPT Γ-point phonons, permittivity and Born charges with their ground state (20 atoms, 45 k-points, further k-points of its own for the field's response): 2.1 min on 16 vCPUs (Intel Xeon)."]}}